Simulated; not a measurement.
{"formula": "MnAs", "space_group": "P6_3/mmc", "property": "relaxed structure and ground state", "method": {"name": "B3LYP", "program": "dft", "in_general": "The crystal is relaxed with density functional theory in a plane-wave PAW code, using B3LYP, a hybrid functional that was fitted to molecules, with a fifth of exact exchange, with spin. DFT starts from a learned potential's guess (PET-MAD or PET-OMat) where that lies near the starting structure, and from the starting structure too where the guess goes far. A few collinear magnetic orders are tried wherever a moment survives, and the relaxation keeps the starting symmetry unless such an order lowers it. All this is at 0 K, for perfectly ordered crystals, without zero-point energy, spin–orbit coupling, a Hubbard U or long-range dispersion forces. Here r²SCAN relaxes each crystal first and searches its magnetic orders. B3LYP then relaxes it again on a coarser k-mesh, and its energy is corrected to the usual mesh by the change that r²SCAN shows between the two. In HSE06, where we tested it, that leaves an error of about 2 meV per atom in an insulator, and up to 20 in a metal. Where both functionals give a crystal no moments and a gap of over 0.15 eV, and r²SCAN shows that the coarser mesh displaces its structure, that is corrected in the same way.", "caveats": ["In a magnetic alloy or element, B3LYP has several states of the d orbitals, and one of lower symmetry may lie below this one. In our tests in HSE06 one did in four of eight such metals, by 0.04 to 0.21 eV per atom. Opposed spins can themselves lower the symmetry and reach such a state, so the difference between the two orders may be off by as much.", "It is sometimes given in P6₃mc, a subgroup of this structure's P6₃/mmc."]}, "notes": ["In a magnetic alloy or element, B3LYP has several states of the d orbitals, and one of lower symmetry may lie below this one. In our tests in HSE06 one did in four of eight such metals, by 0.04 to 0.21 eV per atom. Opposed spins can themselves lower the symmetry and reach such a state, so the difference between the two orders may be off by as much.", "B3LYP began from r²SCAN's result, and ran on a coarser k-mesh. Its energy is corrected to the usual mesh by the change that r²SCAN shows between the two, which in a metal leaves it uncertain by 5 to 20 meV per atom."], "caution": "Some of these results are doubtful; see the notes after them.", "structure": {"cell": {"a": 3.862, "c": 6.006}, "sites": [["Mn", "2a", 0, 0, 0], ["As", "2c", "1/3", "2/3", 0.25]], "relaxed_in": "B3LYP", "starting_structure": "a measured one from the Crystallography Open Database", "before_relaxation": {"space_group": "P6_3/mmc", "cell": {"a": 3.71, "c": 5.691}, "sites": [["Mn", "2a", 0, 0, 0], ["As", "2c", "1/3", "2/3", 0.25]]}}, "values": {"volume_Å3_per_atom": 19.39, "density_g_per_cm3": 5.56, "formation_energy_eV_per_atom": -0.373, "band_gap_eV": 0.0, "magnetic_order": "ferromagnetic", "net_spin_moment_μB_per_formula_unit": 4.0, "largest_atomic_spin_moment_μB": 4.15}, "measured": ["Measured at an unlisted temperature: a = 3.710 Å and c = 5.691 Å (Wyckoff, Crystal Structures, volume 1, 1963; COD 9008898). That cell is probably in the old kX units, and so may be 0.2% too short. The relaxed volume is 14.4% larger."], "notes_on_the_results": {"notes": ["Relaxed MnAs: space group P6_3/mmc, 4 atoms in the primitive cell, 19.39 Å³ per atom, 5.56 g/cm³", "Neighbours: Mn has 6 As at 2.69 Å and 2 Mn at 3.00 Å [MnAs₆ octahedron]. As has 6 Mn at 2.69 Å.", "Formation energy: −0.373 eV per atom, from antiferromagnetic δ-Mn (space group Im-3m, not its usual form) and grey As (space group R-3m).", "Magnetism: ferromagnetic, with a net moment of 4.00 μB per formula unit (μ₀M = 1.202 T). The moments within atomic spheres, whose radii are about 0.4 of each atom's shortest bond and so grow with it, are Mn 4.15, As −0.24 μB. r²SCAN searched the magnetic orders from nine collinear starts, and its best with opposed spins was then relaxed in B3LYP too. In B3LYP that lies 122 meV per Mn above parallel spins, give or take 40 on these k-meshes. In r²SCAN itself, the best order with opposed spins lies 74 meV per Mn above parallel spins.", "r²SCAN had relaxed the crystal to 17.36 Å³ per atom.", "Band gap (B3LYP): none, so it is a metal. The run keeps the crystal's symmetry, so it would miss a gap that needs orbitals or charges to order."]}, "run_times": {"this_calculation": ["The learned potential PET-OMat, first guess at the structure, which DFT may not use (4 atoms): 8 s on 4 vCPUs (Intel Xeon).", "r²SCAN single point, 12 runs (spin-polarised): from 5 s (4 atoms, 196 k-points) to 24 s (8 atoms, 300 k-points) on 4 vCPUs (AMD EPYC), summing to 2.3 min.", "r²SCAN single point, 5 runs (spin-polarised): from 7 s (8 atoms, 600 k-points) to 14 s (16 atoms, 216 k-points, light settings) on 16 vCPUs, summing to 54 s.", "r²SCAN relaxation (4 atoms, 700 k-points, spin-polarised, 6 steps): 12 s on 4 vCPUs (AMD EPYC).", "r²SCAN relaxation, 5 runs (spin-polarised): from 6 s (8 atoms, 280 k-points, 5 steps) to 14 s (8 atoms, 616 k-points, 6 steps) on 16 vCPUs (AMD EPYC), summing to 53 s.", "B3LYP single point, 4 runs (spin-polarised): from 94 s (4 atoms, 600 k-points) to 7.4 min (8 atoms, 300 k-points) on 16 vCPUs (AMD EPYC), summing to 20 min.", "B3LYP relaxation, 2 runs (spin-polarised, 5 steps): 9.5 min (4 atoms, 600 k-points) and 26 min (8 atoms, 300 k-points) on 16 vCPUs (AMD EPYC).", "Together these used 15 vCPU-hours."]}}